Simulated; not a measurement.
{"formula": "Y3IrC4", "space_group": "C2/m", "property": "optical response and colour of a metal", "method": {"name": "r²SCAN", "program": "dft", "known_error": "In our tests on 21 metals, its reflectance near 633 nm missed the measured one by 4 percentage points in the median, but by 19 to 28 in copper, TiN and AuAl₂, and in an earlier test by 38 in VN."}, "notes": ["The spectrum is that of independent particles, without local fields or spin–orbit coupling. The free electrons' damping isn't calculated, but taken as 0.1 eV. The transitions between bands are smeared by 0.1 eV, and their lifetimes, which would smooth peaks and dips, are left out.", "A reflectance is a flat surface's at normal incidence, and the colour is that of its mirror reflection in daylight. They and ε are means over polarisations. The film is free-standing and has that mean ε, and the sunlight is AM1.5G. The sphere is far smaller than the wavelength, and a value for a range is a mean over photon energy.", "The lowest plasmon is taken as the first energy at which ε₁ rises through zero with an ε₂ under 2, or under 5 if that zero is sharp. The strongest peak of energy loss can lie far higher. Over 8 eV ε₁ often grazes zero, so the plasmon can be many eV wide, and another zero could have counted. Its energy hasn't been tested against measurement."], "caution": "The crystal's structure or ground state is in some doubt; see the notes after the results.", "values": {"unscreened_plasma_energy_of_free_electrons_eV": 2.92, "least_unscreened_plasma_energy_over_polarisations_eV": 2.01, "polarisation_of_plasmon_and_onset": "in the direction in which the crystal conducts best", "lowest_plasmon_eV": 14.82, "interband_onset_eV": null, "reflectance_percent": {"450 nm": 40, "550 nm": 43, "633 nm": 49, "650 nm": 50}, "permittivity_at_633_nm": {"ε1": -1.8, "ε2": 13}, "interband_ε2": {"0.5 eV": 40, "0.75 eV": 37, "1 eV": 31, "1.25 eV": 24, "1.5 eV": 22, "2 eV": 13, "3 eV": 9.3, "5 eV": 5.6}, "plasmonic_quality_−ε1/ε2_at_633_nm": 0.13, "colour_CIELAB": {"L*": 72, "a*": 4, "b*": 4, "C*": 6}, "sunlight_absorbed_by_an_opaque_piece_percent": 50, "daylight_through_a_10_nm_film_percent": 37, "width_of_hyperbolic_range_eV": 0.0, "absorption_of_a_small_sphere_in_water_um2_per_um3": {"400 to 700 nm": 19, "700 to 1350 nm": 6.2}, "mean_interband_ε2_from_800_to_2500_nm": 30}, "structure": {"cell": {"a": 16.352, "b": 3.619, "c": 4.246, "beta": 100.47}, "sites": [["Y", "2a", 0, 0, 0], ["Y", "4i", 0.1772, 0, 0.7034], ["Ir", "2d", 0, 0.5, 0.5], ["C", "4i", 0.3251, 0, 0.7818], ["C", "4i", 0.3978, 0, 0.6777]], "relaxed_in": "r²SCAN", "starting_structure": "a calculated one from the Alexandria database"}, "ground_state": {"method": "r²SCAN", "program": "dft", "energy_above_hull_meV_per_atom": 104, "magnetic_order": "none"}, "notes_on_the_results": {"notes": ["The free electrons' plasma energy is 2.92 eV (3.8 at 14° from a, 2.6 along b and 2.0 at 24° from c). The plasmon is given for light polarised in the direction in which the crystal conducts best. That polarisation's ε₁ first rises through zero at 6.05 eV, but with an ε₂ of 4.1 that is too damped to count as a plasmon. With such a loss a zero counts only if its width is under a fifth of its energy, and this one's width is 5.58 eV. The lowest zero that is sharp, or has little loss, is the plasmon at 14.82 eV.", "For light polarised in the direction in which the crystal conducts best, the ε₂ of the transitions between bands is already over 1 at 0.3 eV, the lowest energy that is looked at, so no onset is given. A clear window, in which it stays under 1 just above the plasmon, is looked for only where the plasmon lies under 5 eV.", "At 633 nm, by axis, ε is −9.7 + 18i along a, −0.94 + 11i along b and 5.3 + 10i perpendicular to the ab plane. Depending on the polarisation, the reflectance runs from 37 to 64%, a contrast of 27 points.", "The absorption of a small sphere of it in water has no strong, clear peak between 0.5 and 5 eV, but rises to 65 μm² per μm³ by 5 eV. The sphere's plasmon needs ε₁ near −3.5 and a small ε₂.", "From 0.38 eV to 6.04 eV, ε₁ is negative for one polarisation and positive for another, and that is the widest of several such stretches. But to count as hyperbolic it has to be larger in size than ε₂ in both, and no such range is 0.05 eV wide. Within that stretch it comes nearest at 1.96 eV, where ε is −9.6 + 18i along a and 5.3 + 10i perpendicular to the ab plane.", "The remaining notes are on the crystal's structure and ground state.", "Another structure of this formula, one built by analogy with a form of Sc₃IrC₄, in space group Immm, lies 25 meV per atom below the crystal."]}, "run_times": {"this_property": ["r²SCAN single point with independent-particle optics (8 atoms, 480 k-points, 240-point k-mesh for the optics, 92 bands, k·p interpolation between the k-points): 86 s on 4 vCPUs (Intel Xeon)."]}}